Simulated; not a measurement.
{"formula": "Tl2GeSe3", "space_group": "P-1", "property": "point defect", "of": {"defect": "interstitial H"}, "method": {"name": "DD-RSH-CAM supercell at one k-point, with the atoms held where r²SCAN+rVV10 left them after a search in PBEsol, and corrected for its size", "program": "VASP 6.6.1, with our DFT code for the band gap and the permittivities, our DFT code for the step to the valence-band top, and pydefect 0.10.1 for the correction", "known_error": "Hydrogen's levels were 0.13 eV from measured ones on average in eight semiconductors. Any check of this hybrid's levels against measurement, here or in the notes, used r²SCAN's step from the supercell's highest filled level to the valence-band top. None was repeated with the hybrid's own step, which is used here. That step is calculated in our DFT code, and is taken to be the same in VASP."}, "notes": ["Charges from +1 to −1 were calculated, in a supercell of 48 atoms whose images lie 11.2 Å apart. There, at one mean-value k-point, away from Γ, VASP relaxed twelve defect structures with PBEsol, and then, with r²SCAN+rVV10, the best at each charge that the defect held. A relaxation stops, often at its first step in the second functional, once it is predicted to gain under 4 meV more in the first or 8 meV in the second, and that gain is counted. One that runs out of steps may have up to 50 meV left. The size correction (after Kumagai and Oba) uses a static permittivity of 15 to 28 by axis.", "Only its likeliest places were calculated, so a lower one may have been missed. Only the nearest neighbours are listed, so longer bonds may be left out.", "The remaining notes are on the crystal's structure and ground state.", "The gap in r²SCAN+rVV10 is typically 20 to 30% too narrow, by our tests."], "values": {"host_band_gap_eV": 1.74, "stable_charges": [1, -1], "transition_levels": [{"charges": "+1/-1", "above_valence_band_eV": 1.01, "below_conduction_band_eV": 0.72}]}, "structure": {"cell": {"a": 6.893, "b": 6.885, "c": 8.728, "alpha": 91.09, "beta": 110.97, "gamma": 113.61}, "sites": [["Tl", "2i", 0.1126, 0.4422, 0.3322], ["Tl", "2i", 0.2503, 0.1778, 0.8938], ["Ge", "2i", 0.4318, 0.0483, 0.3126], ["Se", "2i", 0.2245, 0.9656, 0.4932], ["Se", "2i", 0.2357, 0.7755, 0.0794], ["Se", "2i", 0.4842, 0.6025, 0.7353]], "relaxed_in": "r²SCAN+rVV10", "starting_structure": "a calculated one from the Materials Project"}, "ground_state": {"method": "r²SCAN+rVV10", "program": "our DFT code", "energy_above_hull_meV_per_atom": 0, "magnetic_order": "none"}, "notes_on_the_results": {"notes": ["VASP then ran DD-RSH-CAM on three of the defect's structures and on the perfect cell, with the atoms held. Those are the states that were stable in r²SCAN or might become so, and the hybrid hasn't tested any other charge. The valence-band top is the perfect cell's highest level, moved by DD-RSH-CAM's own step from its k-point to the true top, and the gap of 1.7 eV is DD-RSH-CAM's by our DFT code. These values leave out spin–orbit coupling, which narrows the ground state's gap by 0.04 eV. The step from the perfect cell's highest filled level to the valence-band top is 0.34 eV, by two DD-RSH-CAM runs in our DFT code on r²SCAN+rVV10's structures: the perfect supercell at its one k-point, and the crystal's own cell on a k-mesh. Having only one k-point shifts that level, usually downwards through the exact exchange, and counting the step from it cancels that error. DD-RSH-CAM's share of exact exchange falls from 100% at short range to 12% at long range, which is the inverse of the crystal's electronic permittivity, and is half way between at 0.4 Å.", "As the Fermi level rises through the gap, the defect's charge goes from +1 to −1. (+1/−1) lies 1.01 eV above the valence-band top and 0.72 eV below the conduction-band bottom. It takes more than one electron at once (negative U), and there the charge 0 lies 0.69 eV higher.", "Counting from the valence-band top, the study from r²SCAN+rVV10's energies, in HSE06's gap of 1.6 eV, has (+1/−1) at 0.83 eV. That puts (+1/−1) 0.77 eV below HSE06's conduction-band bottom.", "At a charge of +1, it has 1 Se at 1.48 Å. At a charge of −1, it has 1 Ge at 1.58 Å, and one Ge atom has moved 1.1 Å towards it."]}, "run_times": {"this_property": ["Our DFT code, r²SCAN DFPT permittivity and Born charges with their ground state (12 atoms, 80 k-points, 180-point k-mesh for the density and further k-points of its own for the field's response): 4.5 min on 16 vCPUs (Intel Xeon).", "Our DFT code, RPA@r²SCAN dielectric matrix at one q-point with its ground state (12 atoms, 2 k-points, 1,451 empty bands, 150 eV screening cutoff): 73 s on 16 vCPUs (Intel Xeon).", "Our DFT code, DD-RSH-CAM single point (12 atoms, 48 k-points): 2.7 min on 32 vCPUs (Intel Xeon).", "Our DFT code, DD-RSH-CAM's screened stand-in single point with band energies (12 atoms, 48 k-points, bands at 5 k-points): 5.2 min on 32 vCPUs (Intel Xeon).", "Our DFT code, r²SCAN single point (12 atoms, 36 k-points): 15 s on 4 vCPUs (AMD EPYC).", "Our DFT code, r²SCAN single point (12 atoms, 120 k-points): 12 s on 16 vCPUs (AMD EPYC).", "Our DFT code, r²SCAN single point with band energies, 3 runs (12 atoms, 36 k-points): from 11 s (bands at 75 k-points) to 15 s (bands at 106 k-points) on 16 vCPUs (AMD EPYC), summing to 39 s.", "Our DFT code, HSE06 single point with band energies (12 atoms, 48 k-points, bands at 5 k-points): 2.6 min on 32 vCPUs (Intel Xeon).", "Our DFT code, r²SCAN single point with band energies (12 atoms, 60 k-points, bands at 4 k-points): 34 s on 4 vCPUs (Intel Xeon).", "Our DFT code, r²SCAN DFPT Γ-point phonons, permittivity and Born charges with their ground state (12 atoms, 80 k-points, 180-point k-mesh for the density and further k-points of its own for the field's response): 2.4 min on 16 vCPUs (AMD EPYC).", "Our DFT code, r²SCAN DFPT Γ-point phonons with their ground state (12 atoms, 280 k-points): 3.2 min on 16 vCPUs (AMD EPYC).", "pydefect, finite-size charge corrections, 14 runs: 2 to 3 s each on 4 vCPUs (Intel Xeon), summing to 34 s.", "Our DFT code, DD-RSH-CAM single point of the perfect supercell for the step to the valence-band top (48 atoms, 1 k-point): 33 s on 16 vCPUs (Intel Xeon).", "Our DFT code, DD-RSH-CAM single point with band edges for the step to the valence-band top (12 atoms, 80 k-points): 48 s on 16 vCPUs (Intel Xeon).", "Its runs, timed or not, include those on the perfect crystal, and the semilocal search for the defect's structures."]}}